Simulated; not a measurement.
{"formula": "Cu2TiSe3", "space_group": "C2/m", "property": "point defect", "of": {"defect": "interstitial Ti"}, "method": {"name": "r²SCAN supercell at one k-point, searched from several starting structures in PBEsol, corrected for its size, and set against HSE06's band edges", "program": "VASP 6.6.1, with our DFT code for the band edges and the permittivity, and pydefect 0.10.1 for the correction"}, "notes": ["Where Ti has a partly filled d or f shell, its levels are less sure, since r²SCAN misplaces such a shell.", "The remaining notes are on the crystal's structure and ground state.", "r²SCAN puts Cu's and Ag's filled d levels too high, so such a compound's gap is typically 0.6 to 1.1 eV too narrow, and can close."], "caution": "Some of these results are doubtful; see the notes after them.", "structure": {"cell": {"a": 18.724, "b": 3.758, "c": 6.691, "beta": 95.09}, "sites": [["Cu", "4i", 0.0418, 0, 0.1635], ["Cu", "4i", 0.2898, 0, 0.5626], ["Ti", "4i", 0.3532, 0, 0.9427], ["Se", "4i", 0.0901, 0, 0.8431], ["Se", "4i", 0.2448, 0, 0.2107], ["Se", "4i", 0.4172, 0, 0.6409]], "relaxed_in": "r²SCAN", "starting_structure": "a calculated one, made by putting other elements into a structure from the Materials Project or the Crystallography Open Database and relaxing it with the learned potential PET-OMat"}, "values": {"host_band_gap_eV": 0.84, "stable_charges": [3, 2], "further_charges_may_be_stable": true, "transition_levels": [{"charges": "+3/+2", "above_valence_band_eV": null, "below_conduction_band_eV": null}], "formation_energy_with_fermi_level_at_valence_band_top_eV": {"+4": 0.58, "+3": 0.43, "+2": null}, "formation_energy_with_fermi_level_in_mid_gap_eV": 1.68, "growth_for_these_energies": {"favours_the_defect": "most", "chemical_potentials_from_elements_at_0_K_eV": {"Ti": -2.51}, "in_equilibrium_with": ["elemental Cu", "solid TiSe₂ from the Materials Project"]}, "opposite_growth": {"chemical_potentials_from_elements_at_0_K_eV": {"Ti": -3.09}, "in_equilibrium_with": ["solid TiSe₂ from the Materials Project", "solid Cu₃TiSe₄ from OQMD"], "adds_to_formation_energy_eV": 0.58}, "unpaired_electrons": {"+3": 1}}, "ground_state": {"method": "r²SCAN", "program": "our DFT code", "energy_above_hull_meV_per_atom": 0, "magnetic_order": "none"}, "notes_on_the_results": {"notes": ["Charges from +4 to +2 were calculated, in a supercell of 48 atoms whose images lie 10.1 Å apart. There, at one mean-value k-point, away from Γ, VASP relaxed eleven defect structures with PBEsol, and then, with r²SCAN, the best at each charge that the defect held. A relaxation stops, often at its first step in the second functional, once it is predicted to gain under 4 meV more in the first or 8 meV in the second, and that gain is counted. One that runs out of steps may have up to 50 meV left. The size correction (after Kumagai and Oba) uses a static permittivity of 12 to 31 by axis, from our DFT code's perturbation theory with r²SCAN. That functional gives this crystal a direct gap of only 0.47 eV, so the permittivity is a rough one, from a coarse k-mesh that avoids the points of high symmetry.", "Aligned by the mean electrostatic potential, HSE06's valence-band top lies 0.35 eV below r²SCAN's, and its conduction-band bottom 0.16 eV above r²SCAN's, whose gap is 0.33 eV with the supercell's settings. Unless it is said below, a deep level stays put while those edges move, so its depth changes by that edge's shift.", "The level (+3/+2) isn't given: a further electron may well be held like the one before it, but this method can't show how deeply. It isn't known whether the defect can turn negative.", "At a charge of +3, with one unpaired electron and 68% of the atoms' spin on one Ti, it has 6 Se at 2.63 to 2.71 Å and 2 Cu at 2.64 Å.", "From its element at 0 K, whatever else that would form, it costs 2.51 eV less.", "These further numbers aren't settled. By r²SCAN's own states, at +4, +3 and +2, (+3/+2) lies 0.14 eV inside the conduction band.", "Whether a charge more negative than +2 is stable isn't known, since that turns on an energy that this method can't give.", "These numbers aren't settled, and are only for information. With the Fermi level at the valence-band top, the formation energy came out at 1.02 eV or less at a charge of +2, 1.60 eV or less at +1 and 2.35 eV or less at 0. A bound isn't a run's energy, but that of the next charge with a weakly bound carrier added.", "The size correction reaches 2.2 eV, so the energy at a charge of +4 is less sure. Each charge's spin was chosen at a k-point that splits degenerate levels, and in PBEsol unless another came close there, so a higher one may be the true one. Only its likeliest places were calculated, so a lower one may have been missed. Only the nearest neighbours are listed, so longer bonds may be left out."], "on_the_method": {"known_error": "This sort of defect wasn't checked systematically, but donors' levels deeper than 0.1 eV were 0.4 eV from measured ones on average, and anion vacancies' 0.6 eV; formation energies were 0.5 eV off for Schottky and Frenkel pairs, nearly all in halides, and a like calculation of neutral oxygen vacancies was 0.8 eV off."}}, "run_times": {"this_property": ["Our DFT code, r²SCAN single point (12 atoms, 36 k-points): 9 s on 4 vCPUs (Intel Xeon).", "Our DFT code, HSE06 single point with band energies (12 atoms, 80 k-points, bands at 4 k-points): 4.3 min on 16 vCPUs (AMD EPYC).", "Our DFT code, HSE06 single point (12 atoms, 80 k-points): 3.1 min on 16 vCPUs (AMD EPYC).", "Our DFT code, r²SCAN single point with band energies (12 atoms, 135 k-points, bands at 4 k-points): 23 s on 4 vCPUs (Intel Xeon).", "Our DFT code, r²SCAN DFPT permittivity and Born charges with their ground state (12 atoms, 36 k-points): 3.6 min on 16 vCPUs (AMD EPYC).", "Our DFT code, r²SCAN DFPT Γ-point phonons with their ground state (12 atoms, 36 k-points): 16 min on 16 vCPUs (AMD EPYC).", "pydefect, finite-size charge corrections, 14 runs: 2 to 3 s each on 4 vCPUs (AMD EPYC), summing to 35 s.", "Its runs, timed or not, include those on the perfect crystal, and any on an element, but not those behind its hull of competing phases."]}}